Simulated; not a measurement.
{"property": "XPS core-level shifts at a defect", "host": "α-Al₂O₃", "formula": "Al2O3", "space_group": "R-3c", "defect": "a vacancy of O next to a vacancy of O", "symbol": "v_O–v_O(-2)", "charge": -2, "series": ["Core-level shifts of the host's atoms around native defects in α-Al₂O₃"], "method": "Every value is calculated by DFT, and not measured, in the plane-wave PAW program VASP 6.6.1. The cell has 190 sites, on a lattice from r²SCAN in our DFT code, with one mean-value k-point, a cutoff of 410 eV and the PAW files Al_GW and O. The start is the lowest state of this charge in an earlier search of many sites, shapes and spins, in r²SCAN and HSE06. Its relaxation is in the meta-GGA r²SCAN, as a closed shell. That state's bonds, charges and core levels are used to choose at most three atoms, within 5.5 Å of the defect. On that structure, r²SCAN, the screened hybrid HSE06 and the GGA PBEsol give each one's binding energy as the difference of two total energies (ΔSCF), without and with a whole core hole. Its electron leaves the cell, the valence electrons relax, and the atoms and the other core electrons are held. The hole has no spin, and there is no spin–orbit coupling. Such an energy holds a constant of the PAW file, so only its shift is given, from a reference in the same supercell. Our own code aligns each cell with the perfect one by its far atoms' core levels, and takes out the potential of a charged defect's images, as Kumagai and Oba's point charges (Phys. Rev. B 89, 195205) in the crystal's calculated static permittivity. Bader charges are from critic2, with the smooth valence density summed in the whole density's basins, so they can differ from all-electron ones. The warm-ups start from neutral atoms' density, which in a charged cell draws a harmless warning from VASP's mixer (BRMIX).", "definitions": "A positive shift is to a higher binding energy. It's that between two peaks of one sample, with one Fermi level, in the limit of few defects. A defect that moves the Fermi level also moves all the peaks together, which isn't counted. A charged defect's own potential is counted, with no screening by free carriers or by a nearby defect of the other sign. The initial-state part is from the Kohn–Sham core level in the ground state, and the screening part is the rest, which is negative where the electrons screen the hole better than at the reference. The final state is the one that an SCF with a closed shell reached, and there are no satellites, widths or intensities. Few atoms lie beside a dilute defect, so a shift doesn't show that its peak could be seen. A small v is a vacancy.", "lab_check": "This method missed its lab check, whose mark was a mean miss of 25%. On 36 shifts of a host's atom with one or two known bonds changed, r²SCAN's mean miss was 0.63 eV, or 56% of the measured shifts' mean size (59% in HSE06 and 52% in PBEsol). Of the 34 that were measured at 0.3 eV or more, it gave 33 the right sign and 1 almost no shift, but it gave the smaller shift of Si–H in silicon the wrong sign. All are lines of O, C, Si, Ge or As, so no metal's line was checked, and none was measured at a lone defect in a bulk crystal. They are of the same bond at a surface, at an interface or in a film, where its strain, screening and charge differ. Our shift was too large in 13 of the 14 where our defect was charged (mostly O–H), and too small in 15 of the 22 where it was neutral. On 6 shifts between two forms of a guest, mostly in heavily doped or implanted samples, r²SCAN's mean miss was 2.55 eV (89%), with every sign right. Most of that miss is from two shifts in SiO₂ between forms of opposite charge, which it made about 2.5 times too large.", "known_error": "In our tests in r²SCAN, a cell about twice as large moved 35 shifts at 16 charged defects by a mean 0.02 eV (1.5% of their mean size) and at most 0.08, and 12 shifts at 6 neutral ones by a mean 0.04 eV (6%) and at most 0.15, at a deep defect in silicon. A cutoff of 600 eV with harder PAW files for the light elements moved 20 shifts by a mean 0.01 eV (0.7%). Like atoms' core levels in the perfect cells differ by up to 0.04 eV, and mostly by under 0.01, so a shift of under 0.1 eV means little. Searching 61 defects again, with three times the random moves, found a lower state at 7 of their 183 stable charges (4%).", "notes": ["In r²SCAN 0.90 electrons lie in Bader basins with no nucleus, in the vacancy or in bonds, and no atom's charge counts them.", "In our tests on a few gas molecules, the frozen core of this PAW file for Al put two Al 2p shifts a mean 0.15 eV (12%) off all-electron ΔSCF's in PySCF."], "lines": [{"line": "Al 2p", "atom": "Al1", "which": "the Al whose bonds the defect changes most, or one of several such, which is on or near a site of its own, 1.3 Å from the nearest part of the defect", "neighbours_in_r²SCAN": "3 O at 1.92 to 2.16 Å and 1 Al at 2.40 Å", "Bader_charge_in_r²SCAN_e": 1.95, "against": "the line of Al in the perfect crystal", "shift_eV": {"r²SCAN": -3.3, "HSE06": -3.19, "PBEsol": -2.97}, "agreement_between_methods": "The three methods agree on the sign. They span 0.33 eV, or 10% of their mean size.", "parts_in_r²SCAN_eV": {"initial_state": -2.4, "screening": -0.9}, "alignment_and_images_included_in_r²SCAN_eV": -0.74, "reference_sites_in_r²SCAN": [{"neighbours": "6 O at 1.86 to 1.97 Å", "Bader_charge_e": 2.51}]}, {"line": "O 1s", "atom": "O8", "which": "the O whose bonds the defect changes most, or one of several such, which is on or near a site of its own, 2.5 Å from the nearest part of the defect", "neighbours_in_r²SCAN": "3 Al at 1.79 to 1.85 Å", "Bader_charge_in_r²SCAN_e": -1.66, "against": "the line of O in the perfect crystal", "shift_eV": {"r²SCAN": -1.5, "HSE06": -1.49, "PBEsol": -1.45}, "agreement_between_methods": "The three methods agree on the sign. They span 0.05 eV, or 3% of their mean size.", "parts_in_r²SCAN_eV": {"initial_state": -1.41, "screening": -0.09}, "alignment_and_images_included_in_r²SCAN_eV": -0.71, "reference_sites_in_r²SCAN": [{"neighbours": "4 Al at 1.86 to 1.97 Å", "Bader_charge_e": -1.67}]}], "structure_in_r²SCAN": {"shape": "A 4-fold site of O is empty. A 4-fold site of O is empty. The two empty sites are 2.62 Å apart. Of the host's other atoms, these have drawn together: Al–Al from 3.22 to 2.64 Å, Al–Al from 3.50 to 2.85 Å, Al–Al from 3.50 to 2.85 Å and Al–Al from 3.22 to 2.64 Å. Of the host's other atoms, these have drawn apart: Al–O from 1.97 to 2.69 Å and O–Al from 1.97 to 2.68 Å.", "largest_force_eV_per_Å": 0.02, "triplet_above_the_closed_shell_at_this_structure_and_k_point_eV": 1.04, "nearest_and_most_shifted_atoms": {"columns": "atom, x, y and z (Å from the defect's middle), Bader charge (e), and initial-state shift (eV; Al 2p and O 1s) from its own site in the perfect crystal, or for one of the defect's own atoms from its reference", "rows": ["Al1 -0.289 -0.975 0.636 +1.95 -2.40", "Al2 0.289 0.976 -0.636 +1.95 -2.40", "Al3 -0.070 1.342 2.286 +2.44 -0.91", "Al4 0.069 -1.342 -2.287 +2.44 -0.92", "Al5 2.357 0.010 -1.967 +1.28 -1.54", "Al6 -2.357 -0.011 1.967 +1.28 -1.55", "O7 -0.767 2.651 1.177 -1.66 -1.41", "O8 0.767 -2.651 -1.178 -1.66 -1.41", "O9 -1.525 -1.380 -1.094 -1.69 -1.03", "O10 1.527 1.381 1.094 -1.69 -1.04", "O11 -1.674 1.273 3.333 -1.71 -0.94", "O12 1.674 -1.273 -3.333 -1.71 -0.94", "O13 0.908 0.003 3.243 -1.69 -0.69", "O14 -0.909 -0.003 -3.244 -1.69 -0.69", "O15 1.633 -1.477 1.126 -1.69 -0.94", "O16 -1.633 1.478 -1.127 -1.69 -0.94"]}, "primitive_cell_Å": ["-4.7596 0.0000 0.0000", "2.3798 -4.1219 0.0000", "-2.3798 1.3740 4.3321"], "supercell_matrix": [[-2, -3, -1], [0, 2, -1], [3, 0, -1]], "nearest_image_Å": 12.7}, "run_times": ["r²SCAN relaxation in VASP, with core levels, a triplet's single point and Bader charges (188 atoms): 609 s on 16 vCPUs (AMD EPYC).", "r²SCAN relaxation of the perfect cell in VASP, with core levels and Bader charges (190 atoms): 284 s on 16 vCPUs (AMD EPYC).", "r²SCAN single point in VASP, and its Bader charges in critic2, 2 runs (188 to 190 atoms): 226 to 233 s each on 16 vCPUs (AMD EPYC).", "r²SCAN single points without a core hole and with each, in VASP, from a semilocal warm-up, 3 runs (188 to 190 atoms): 305 to 488 s each on 16 vCPUs (AMD EPYC).", "HSE06 single point without a core hole, in VASP, from a semilocal warm-up, 2 runs (188 to 190 atoms): 979 s each on 16 vCPUs (AMD EPYC).", "HSE06 single point with a core hole, in VASP, from a semilocal warm-up, 4 runs (188 to 190 atoms): 870 to 1,133 s each on 16 vCPUs (AMD EPYC, Intel Xeon).", "PBEsol single points without a core hole and with each, in VASP, from a semilocal warm-up, 3 runs (188 to 190 atoms): 177 to 247 s each on 16 vCPUs (AMD EPYC).", "PBEsol single point without a core hole, in VASP, from a semilocal warm-up (190 atoms): 63 s on 16 vCPUs (Intel Xeon)."]}